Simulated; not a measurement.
{"formula": "CdTe", "space_group": "F-43m", "property": "the optical frequencies, with the atoms that move in each", "method": {"name": "lattice dynamics at Γ, starting from the crystal as relaxed in LAK", "program": "VASP 6.6.1", "run_in": "LAK", "as_run": ["VASP calculated the vibrations at Γ from displacements in LAK, for the relaxed crystal."], "in_general": "The harmonic frequencies at the zone centre of the primitive cell are calculated in the ground state's own method and magnetic order, for a metal or an insulator. They leave out the longitudinal shift, anharmonicity and the rest of the zone, so they can't show that a crystal is stable. Against 15 or more crystals' measurements, r²SCAN's and HSE06's highest frequency was typically 2 or 3% off, more if soft. Our DFT code gives the force constants, or VASP the forces on displaced atoms, from which our own scripts take them. The scripts impose the crystal's symmetry and the acoustic sum rule, and find the modes."}, "notes": ["VASP calculated the vibrations at Γ from displacements in LAK, for the relaxed crystal."], "values": {"lowest_optical_vibration_at_Γ_in_cm⁻¹": 130, "highest_vibration_at_Γ_without_the_longitudinal_shift_in_cm⁻¹": 130}, "structure": {"cell": {"a": 6.692}, "sites": [["Cd", "4a", 0, 0, 0], ["Te", "4c", 0.25, 0.25, 0.25]], "relaxed_in": "LAK", "starting_structure": "a measured one from the Crystallography Open Database"}, "notes_on_the_results": {"notes": ["Optical vibrations at Γ in cm⁻¹: 130 (×3). Its kinetic energy is 53% Cd and 47% Te. In a polar crystal these are the transverse frequencies.", "Each element's frequency in cm⁻¹, if one of its atoms moved in every primitive cell, all in step, with the other atoms held, as a root mean square over sites and directions: Cd 95 and Te 89. The root mean square of all the frequencies at Γ, with the three acoustic ones as zero, is 92 cm⁻¹."]}, "run_times": {"this_calculation": ["VASP, LAK forces in one displaced cell for Γ phonons, 4 runs (2 atoms, 7×7×7 k-mesh): 28 to 30 s each on 16 vCPUs, summing to 1.9 min."]}}